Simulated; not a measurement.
{"formula": "K2PuCl4F2", "space_group": "C2/m", "property": "band gap", "method": {"name": "HSE06, without phonons or spin–orbit coupling", "program": "dft", "known_error": "We have no test on such magnets, and in our tests on four magnetic dioxides of actinides HSE06 missed the measured gap by 0.3 eV on average."}, "notes": ["The least direct gap is taken within one spin.", "Spin–orbit coupling, which is left out, splits a partly filled f shell, and may change this gap markedly.", "Coordinates of k are in the reciprocal axes of the conventional cell.", "The remaining notes are on the crystal's structure and ground state.", "A partly filled 5f shell has several states in r²SCAN, and a calculation can end in one that is up to 0.1 eV per atom above the lowest, with another gap and another ranking of the magnetic orders.", "r²SCAN puts the filled 5f levels of plutonium too high and the empty ones too low, so the real gap may be much wider than r²SCAN's, as it was by 1.5 to 2 eV in our tests of three dioxides.", "r²SCAN+rVV10 can choose the wrong magnetic order, or give one to a crystal that really has none."], "caution": "The crystal's structure or ground state is in some doubt; see the notes after the results.", "structure": {"cell": {"a": 11.101, "b": 7.446, "c": 5.37, "beta": 99.5}, "sites": [["K", "4i", 0.3349, 0, 0.6831], ["Pu", "2a", 0, 0, 0], ["Cl", "8j", 0.1069, 0.2627, 0.7918], ["F", "4i", 0.1459, 0, 0.2997]], "relaxed_in": "r²SCAN+rVV10", "starting_structure": "a calculated one, made by putting other elements into a structure from the Materials Project or the Crystallography Open Database and relaxing it with the learned potential PET-OMat"}, "values": {"band_gap_eV": 2.89, "gap_type": "indirect", "valence_top_at": "zone-boundary point k = (0, 0, 0.5)", "conduction_bottom_at": "zone-boundary point k = (0.5, 0.5, 0)", "least_direct_gap_eV": 3.0, "least_direct_gap_at": "zone-boundary point k = (0, 0, 0.5)", "band_gap_with_spin_orbit_eV": null}, "ground_state": {"method": "r²SCAN+rVV10", "program": "dft", "energy_above_hull_meV_per_atom": 40, "band_gap_eV": 1.49, "band_gap_with_spin_orbit_eV": 1.38, "magnetic_order": "ferromagnetic", "kind_of_order_is_decided_in_this_method": false}, "notes_on_the_results": {"notes": ["Both edges belong to the majority spin.", "HSE06 with spin–orbit coupling isn't set up here for magnets. The change that the coupling makes in r²SCAN+rVV10 would leave a gap of 2.78 eV, but what it does to this partly filled shell there needn't hold in HSE06.", "The remaining notes are on the crystal's structure and ground state.", "The ground state's moments on plutonium are the spins alone, without the orbital moments that spin–orbit coupling brings. The real moments on plutonium, and their order, may be quite different, or they may vanish.", "The magnetic order is undecided, since the lowest states are too close to rank with confidence."]}, "run_times": {"this_property": ["HSE06 single point with band energies, 2 runs (9 atoms, 36 k-points, bands at 4 k-points, spin-polarised): 99 s to 3.1 min each on 16 vCPUs.", "PBEsol+U single point, 2 runs (9 atoms, 12 k-points, spin-polarised): 5 to 6 s each on 4 vCPUs (AMD EPYC).", "PBEsol+U search for the lowest filling of the orbitals (9 atoms, 12 k-points, spin-polarised, light settings): 19 s on 4 vCPUs (AMD EPYC).", "Together these used 79 vCPU-minutes."]}}